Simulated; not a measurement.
{"formula": "Y3Zr2NbN6", "space_group": "C2/m", "property": "band gap", "method": {"name": "HSE06, without phonons or spin–orbit coupling", "program": "dft", "known_error": "In our tests HSE06 closed several narrow gaps, of up to 0.3 eV, and an optical one of 0.75 eV. A zero can also be false where the real crystal has a lower symmetry."}, "notes": ["The calculation keeps the crystal's symmetry, so it could miss a gap that needs orbitals or charges to order, or atoms to pair."], "structure": {"cell": {"a": 5.714, "b": 9.898, "c": 5.782, "beta": 109.23}, "sites": [["Y", "2a", 0, 0, 0], ["Y", "4g", 0, 0.3342, 0], ["Zr", "4h", 0, 0.167, 0.5], ["Nb", "2d", 0, 0.5, 0.5], ["N", "4i", 0.2429, 0, 0.7318], ["N", "8j", 0.2435, 0.333, 0.73]], "relaxed_in": "r²SCAN", "starting_structure": "a calculated one from the Alexandria database"}, "values": {"band_gap_eV": 0.0}, "ground_state": {"method": "r²SCAN", "program": "dft", "energy_above_hull_meV_per_atom": 40, "band_gap_eV": 0.0, "magnetic_order": "none"}, "run_times": {"this_property": ["HSE06 single point with band energies (12 atoms, 5×5×5 k-mesh, bands at 9 k-points): 30 s on 16 vCPUs (AMD EPYC).", "HSE06 single point (12 atoms, 5×5×5 k-mesh): 23 s on 16 vCPUs (AMD EPYC).", "Together these used 14 vCPU-minutes."]}}